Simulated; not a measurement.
{"formula": "NpO(PO4)", "space_group": "Pnma", "property": "relaxed structure and formation energy", "method": {"name": "r²SCAN+U (U = 1 eV on Np)", "program": "dft", "known_error": "On 18 oxides and halides of Np and Pu in our tests, each left out of the fit of its elements' energies, it missed measured formation enthalpies by 0.04 eV per atom on average, but, partly against estimated enthalpies, it put some halides 0.05 to 0.27 too low."}, "notes": ["A learned potential took the relaxation's first steps, and DFT finished it. No distortion of lower symmetry was looked for, except any that an order of spins or orbitals brings, so the crystal may be unstable against one.", "The values with spin–orbit coupling rest on a further run, with no atom moved and the spins started along c. All the others leave it out.", "The hull is built from a list of measured and predicted phases of these elements, in the same method. Most of those were relaxed by a learned potential and then loosely by DFT, which in a few left the potential's cell as it was.", "The energies of the metals with a U, and of O₂, F₂ and Cl₂, each have a shift that is fitted to measured formation enthalpies.", "A label such as O1 counts that element's sites, in the structure's order.", "The formation energy is relative to Np's fitted energy, black P (measured enthalpies usually start from red P or else from white P, which lies higher) and O₂'s fitted energy.", "The moments on neptunium are the spins alone, without the orbital moment, which opposes the spin and is usually as large or larger. The real moments on neptunium, and their order, may be quite different, or they may vanish.", "Neptunium has no stable isotope, so this crystal is radioactive.", "The formation energy isn't corrected for spin–orbit coupling.", "In our tests on NpO₂ and PuO₂, the gap in r²SCAN+U was 0.9 to 1.4 eV too narrow (against the measured gaps in McCleskey et al., J. Appl. Phys. 113, 013515, 2013).", "With spin–orbit coupling a gap in r²SCAN+U is usually too narrow, so it needn't be nearer the real one than the gap without.", "r²SCAN+U can choose the wrong magnetic order, or give one to a crystal that really has none."], "caution": "Some of these results are doubtful; see the notes after them.", "structure": {"cell": {"a": 7.943, "b": 6.893, "c": 7.575}, "sites": [["Np", "4c", 0.1227, 0.25, 0.2557], ["P", "4c", 0.3804, 0.25, 0.6397], ["O", "4c", 0.037, 0.25, 0.9819], ["O", "4c", 0.2192, 0.25, 0.5263], ["O", "4c", 0.3699, 0.25, 0.1844], ["O", "8d", 0.1156, 0.5687, 0.2563]], "relaxed_in": "r²SCAN+U (U = 1 eV on Np)", "before_relaxation": {"source": "a calculated one from the Alexandria database", "space_group": "Pnma", "cell": {"a": 7.969, "b": 6.922, "c": 7.887}, "sites": [["Np", "4c", 0.1258, 0.25, 0.2491], ["P", "4c", 0.3753, 0.25, 0.6258], ["O", "4c", 0.036, 0.25, 0.9876], ["O", "4c", 0.2163, 0.25, 0.5111], ["O", "4c", 0.3754, 0.25, 0.1847], ["O", "8d", 0.1244, 0.5681, 0.2388]]}}, "values": {"formation_energy_eV_per_atom": -2.865, "energy_above_hull_meV_per_atom": 48, "band_gap_eV": 1.84, "gap_is_direct": true, "least_direct_gap_eV": 1.84, "density_g_per_cm3": 5.57, "volume_Å3_per_atom": 14.81, "magnetic_order": "antiferromagnetic", "kind_of_order_is_decided_in_this_method": true, "net_moment_μB_per_formula_unit": 0.0, "band_gap_with_spin_orbit_eV": 1.42, "dimensions_of_bonding": 3, "is_polar": false, "nearest_neighbours_Å": {"P–O": 1.53, "Np–O": 2.04}, "neighbours": {"Np": "6 O at 2.04 to 2.20 Å [NpO₆ octahedron, angles 85 to 98°]", "P": "4 O (2 at 1.53, 1 at 1.54 and 1 at 1.55 Å)", "O1": "1 P at 1.55 Å and 1 Np at 2.18 Å", "O2": "1 P at 1.54 Å and 1 Np at 2.19 Å", "O3": "2 Np at 2.04 and 2.06 Å (152° apart)", "O4": "1 P at 1.53 Å and 1 Np at 2.20 Å"}, "shortest_distances_of_other_pairs_Å": {"Np–Np": 3.97}, "lowest_mixture_of_other_formulas": [{"formula": "NpP2O7", "space_group": "P2_1/c", "share_of_atoms": 0.714, "formation_energy_eV_per_atom": -2.881, "structure_is_by_analogy": true}, {"formula": "NpO3", "space_group": "I4/mcm", "share_of_atoms": 0.286, "formation_energy_eV_per_atom": -2.846, "structure_is_by_analogy": true}], "energy_above_that_mixture_meV_per_atom": 7}, "notes_on_the_results": {"notes": ["Through its 6 O, Np shares corners with 2 Np (Np–O–Np 152°) and 4 P. Through its 4 O, P shares corners with 4 Np.", "The crystal lies 48 meV per atom above another structure of this formula, one built by analogy with a form of UPO₅, in space group P-1. That structure has a formation energy of −2.913 eV per atom and 14.9 Å³ per atom, and is listed with 28 atoms in its primitive cell. On its own mesh of k-points, that structure's gap is 1.6 eV in r²SCAN+U (a full calculation may find another magnetic order, and a gap that differs by about 1 eV).", "Occupations of the f shells' natural orbitals, out of 1 for each spin, with U = 1 eV on Np: Np, majority 1.00, 0.99, 0.36, 0.18 × 2, 0.11, 0.09 and minority 0.19, 0.14, 0.13, 0.09, 0.08, 0.04, 0.00. These 5f orbitals are found without spin–orbit coupling, which would mix them, so the real states are combinations of them.", "The electrons with a U may settle in several states, and this is the lowest that a search found in this cell.", "The band gap is direct, at the zone-boundary point k = (0, 0.5, 0.5). Here k is in the reciprocal axes of the conventional cell."]}, "run_times": {"relaxation_and_ground_state": ["The learned potential PET-OMat, first guess at the structure, which DFT may not use (28 atoms): 8 s on 4 vCPUs (AMD EPYC).", "r²SCAN+U single point, 6 runs (28 atoms): from 54 s (36 k-points, light settings) to 2.8 min (24 k-points, spin-polarised) on 4 vCPUs (Intel Xeon), summing to 11 min.", "r²SCAN+U single point, 14 runs (spin-polarised): from 31 s (28 atoms, 36 k-points, light settings) to 4.3 min (56 atoms, 48 k-points) on 16 vCPUs, summing to 21 min.", "r²SCAN+U search for the lowest filling of the orbitals, 2 runs (28 atoms, 8 k-points, spin-polarised, light settings): 55 s to 16 min each on 4 vCPUs (Intel Xeon).", "r²SCAN+U relaxation, 2 runs (28 atoms, spin-polarised): 3.6 min (24 k-points, 10 steps) and 10 min (96 k-points, 8 steps) on 16 vCPUs (Intel Xeon).", "r²SCAN+U single point with band energies, 3 runs (28 atoms, spin-polarised): from 58 s (3×3×3 k-mesh, bands at 12 k-points) to 3.1 min (96 k-points, bands at 35 k-points) on 16 vCPUs (Intel Xeon), summing to 6.5 min.", "r²SCAN+U+SOC single point with band energies, 2 runs (28 atoms, 3×3×3 k-mesh): 7.3 min (bands at 12 k-points) and 53 min (with a search for the band edges over many further k-points) on 16 vCPUs (Intel Xeon).", "Together these used 29 vCPU-hours."]}}